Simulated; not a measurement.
{"formula": "V2IrC", "space_group": "R-3m", "property": "orbital make-up of the electronic states", "method": {"name": "r²SCAN, with Löwdin's projections of the states", "program": "our DFT code", "known_error": "In our tests on 61 crystals, our DFT code and VASP agreed within 0.05 eV on a centre and 1 point on a share nine times in ten, but another choice of orbitals often changes a share by 10 to 60% of itself, and typically moves a centre by 0.1 eV, or by 0.3 for an early metal's d and 0.7 for a metal's p."}, "notes": ["Our DFT code projects the states on free atoms' orbitals, made orthogonal by Löwdin's method, and our own script averages over energy, so counts and shares are approximate.", "A shell's centre is the mean energy of the middle 80% of its filled states, over all its element's atoms, and its marks are the means around their 10% and 90% points. Its count includes its share of the bonds, so a formally empty shell has one too.", "Energies are from the Fermi level, and states are counted down to −12 eV, or −17 for V 3d and C 2p. A shell may have gaps between its marks, so its centre is a mean and needn't be a level. Weight in a distant band can pull a mark far out, and the centre too.", "Densities of states are of both spins, and are converged to about 5%, except beside narrow peaks and in dips. Those at the Fermi level are averaged over about 0.1 eV, so beside a steep edge they take in its tail.", "The rest of the states lies in shells that aren't named, such as most elements' outer s, or in no orbital, as between the atoms. Most metals' empty p shells aren't projected on, so their neighbours' counts and shares take in part of that weight.", "These states are calculated without spin–orbit coupling, which would split Ir 5d."], "values": {"filled_shells": {"V 3d": {"electrons_per_atom": 3.9, "centre_eV": -2.94, "lower_mark_eV": -6.7, "upper_mark_eV": -0.4}, "Ir 5d": {"electrons_per_atom": 7.9, "centre_eV": -3.42, "lower_mark_eV": -5.5, "upper_mark_eV": -1.2}, "C 2p": {"electrons_per_atom": 3.3, "centre_eV": -4.83, "lower_mark_eV": -6.6, "upper_mark_eV": -3.1}}, "states_at_the_fermi_level_per_eV_per_atom": 0.75, "mean_states_per_eV_per_atom_in_ranges_from_the_fermi_level": {"−1.5 to 0 eV": 0.63, "−0.3 to 0 eV": 0.71, "0 to 0.3 eV": 0.58, "0 to 1.5 eV": 0.88}, "shares_at_the_fermi_level_percent": {"V 3d": 67, "Ir 5d": 23, "C 2p": 2, "the rest": 8}, "states_at_the_fermi_level_per_eV_per_atom_of_its_element": {"V 3d": 1.01, "Ir 5d": 0.69, "C 2p": 0.061}}, "structure": {"cell": {"a": 2.838, "c": 19.632}, "sites": [["V", "6c", 0, 0, 0.2244], ["Ir", "3a", 0, 0, 0], ["C", "3b", 0, 0, 0.5]], "relaxed_in": "r²SCAN", "starting_structure": "a calculated one from the Alexandria database"}, "ground_state": {"method": "r²SCAN", "program": "our DFT code", "energy_above_hull_meV_per_atom": 33, "magnetic_order": "none"}, "notes_on_the_results": {"notes": ["Within 1.5 eV of the Fermi level the density of states, per eV and atom and averaged over about 0.1 eV, is highest (1.26) at +1.15 eV. Within 1.5 eV of the Fermi level it is lowest (0.43) at −1.00 eV."]}, "run_times": {"this_property": ["Our DFT code, r²SCAN single point with density of states (4 atoms, 14×14×14 k-mesh, 27×27×27 k-mesh for the density of states): 10 s on 16 vCPUs (AMD EPYC)."]}}